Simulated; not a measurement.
{"formula": "HfZr3Nb8", "space_group": "R3m", "property": "electric field gradients and quadrupole couplings", "method": {"name": "r²SCAN", "program": "dft", "known_error": "In our tests on 74 crystals, none a known magnet or with a U, 83 quadrupole couplings lay typically 10% from the measured ones, but small ones can be far off, and in four salts with nearly degenerate d orbitals Fe's Mössbauer splittings were mostly 1.6 to 3 times too large."}, "notes": ["The gradients are for atoms at rest. Vzz is the tensor's principal value of largest size. A coupling is the size of eQVzz/h, for the isotope's tabulated quadrupole moment Q (Stone, IAEA, INDC(NDS)-0833, 2021). A site's number counts its element's sites in the structure's order.", "Spin–orbit coupling is left out, which can move the gradients at and beside Hf. In our tests it moved some heavy elements' by next to nothing, and Bi's in Bi₂Se₃ by over half.", "The gradients are those of the magnetic state, whose order, uneven filling of the orbitals or slight distortion can give a site a gradient or an asymmetry that the structure's symmetry forbids. Where it makes a site's atoms differ, the largest is given. An NQR line leaves out the hyperfine field of that order, which would split it."], "caution": "Some of these results are doubtful; see the notes after them.", "structure": {"cell": {"a": 5.544, "c": 27.147}, "sites": [["Hf", "3a", 0, 0, 0], ["Zr", "3a", 0, 0, 0.1248], ["Zr", "3a", 0, 0, 0.5001], ["Zr", "3a", 0, 0, 0.6254], ["Nb", "3a", 0, 0, 0.3128], ["Nb", "3a", 0, 0, 0.8123], ["Nb", "9b", 0.1664, 0.8336, 0.8964], ["Nb", "9b", 0.1669, 0.8331, 0.3954]], "relaxed_in": "r²SCAN", "starting_structure": "a calculated one from the Alexandria database"}, "values": {"sites": {"Hf": {"Vzz_1e21_V_per_m2": 0.94, "asymmetry": 0.0, "isotope": "177Hf", "quadrupole_coupling_size_MHz": 77.0, "highest_NQR_line_MHz": 16.5}, "Zr1": {"Vzz_1e21_V_per_m2": -0.7, "asymmetry": 0.0, "isotope": "91Zr", "quadrupole_coupling_size_MHz": 2.99, "highest_NQR_line_MHz": 0.896}, "Zr2": {"Vzz_1e21_V_per_m2": -0.49, "asymmetry": 0.0, "isotope": "91Zr", "quadrupole_coupling_size_MHz": 2.1, "highest_NQR_line_MHz": 0.63}, "Zr3": {"Vzz_1e21_V_per_m2": 0.73, "asymmetry": 0.0, "isotope": "91Zr", "quadrupole_coupling_size_MHz": 3.12, "highest_NQR_line_MHz": 0.936}, "Nb1": {"Vzz_1e21_V_per_m2": 7.84, "asymmetry": 0.0, "Vzz_axis": "along c", "isotope": "93Nb", "quadrupole_coupling_size_MHz": 60.6, "highest_NQR_line_MHz": 10.1}, "Nb2": {"Vzz_1e21_V_per_m2": 4.67, "asymmetry": 0.0, "Vzz_axis": "along c", "isotope": "93Nb", "quadrupole_coupling_size_MHz": 36.1, "highest_NQR_line_MHz": 6.02}, "Nb3": {"Vzz_1e21_V_per_m2": 6.03, "asymmetry": 0.18, "Vzz_axis": "at 35° to its shortest bond (to Nb)", "isotope": "93Nb", "quadrupole_coupling_size_MHz": 46.7, "highest_NQR_line_MHz": 7.76}, "Nb4": {"Vzz_1e21_V_per_m2": 6.27, "asymmetry": 0.19, "Vzz_axis": "at 34° to its shortest bond (to Nb)", "isotope": "93Nb", "quadrupole_coupling_size_MHz": 48.5, "highest_NQR_line_MHz": 8.07}}}, "ground_state": {"method": "r²SCAN", "program": "dft", "energy_above_hull_meV_per_atom": 63, "magnetic_order": "ferromagnetic", "kind_of_order_is_decided_in_this_method": false}, "notes_on_the_results": {"notes": ["By Löwdin's projections, Nb1's d orbitals hold 4.47 electrons, and dxy + dx²−y² − (dxz + dyz)/2 − dz² is −0.12, with z along the axis of Vzz; Nb3's d orbitals hold 4.46 electrons, and dxy + dx²−y² − (dxz + dyz)/2 − dz² is −0.11, with z along the axis of Vzz; Nb4's d orbitals hold 4.47 electrons, and dxy + dx²−y² − (dxz + dyz)/2 − dz² is −0.11, with z along the axis of Vzz. These counts move charge from anions to cations, so they compare only between sites with like neighbours, and to about 0.03 electron. A positive imbalance makes Vzz more positive, but uneven p orbitals, which aren't counted, often outweigh it.", "At Hf, Zr1, Zr2 and Zr3, a coarser mesh of k-points may change the gradient by up to a quarter, or by 0.04 × 10²¹ V/m² where it is small.", "The remaining notes are on the crystal's structure and ground state.", "The magnetic order is undecided, since the lowest states are too close to rank with confidence. DFT often gives a metal weak moments that the real one lacks, so this one's may not be real."]}, "run_times": {"this_property": ["r²SCAN single point with electric field gradients, 2 runs (12 atoms, spin-polarised): 40 s (392 k-points) and 1.9 min (864 k-points) on 16 vCPUs (AMD EPYC).", "r²SCAN single point (12 atoms, 392 k-points, spin-polarised): 55 s on 16 vCPUs (AMD EPYC).", "Together these used 55 vCPU-minutes."]}}